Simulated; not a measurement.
{"film": "amorphous Sc₂O₃", "guest": "Bi", "method": "Plane-wave PAW DFT in our DFT code, at Γ, in fixed periodic cells with one added atom of the guest. Many starts were proposed by a learned potential, and r²SCAN found every structure here, with a cutoff of 330 eV, coarse grids and a held total spin. Energies are single points at those structures, with a free spin and the program's search for lower electronic states, in r²SCAN, r²SCAN+rVV10 and PBEsol at 570 eV, and in HSE06 and DD-PBE0 at 510 eV. (The cutoffs are smooth, and the program's warnings quote their upper ends, 10% higher.) Another method may prefer another site, spin or path than r²SCAN's. DD-PBE0 is PBE0 with 1/ε∞ of exact exchange, here 0.23. A full shell with a wide gap was tested for a magnetic state only in r²SCAN. There is no spin–orbit coupling, and no thermal or zero-point term. A cell's highest filled and lowest empty Kohn–Sham levels are given where they lie at the guest, shifted for its images, which can put them outside the gap.", "cells": "The film is modelled by 6 periodic cells, with no surface, which were chosen from 11 for a low energy and a wide gap. First the learned potential PET-MAD-S 1.6 quenched them from the melt at a median rate of about 300 K/ps, with springs to keep hot anions from pairing. r²SCAN, in an earlier build of our DFT code, then aged each by keeping whichever of over 100 local disturbances lowered it, and r²SCAN+rVV10 relaxed it to zero stress. This record uses 2 of them.", "check_against_measurements": "We found no measured energy of solution or charge level to check these against. Ten ions' bonds in silica, two silicate glasses and As₂Se₃ were a mean of 3.7% from those in X-ray absorption, and mostly too long, which missed our mark of 3%. The measured ions have compensating charges nearby, which these lack, and six are in a glass of another composition.", "known_errors": "Cells scatter by a median 0.14 eV, and in 10 trials another seed's first search moved the stablest energy by a mean of 0.15 eV (each about 6% of a typical one), and at worst by 0.65 eV. In cells four times as large, 9 energies at charge +1 moved by a mean of 0.02 eV (about 1%), 16 at +2 by 0.10 eV (2%), and 10 at higher charges by 0.25 eV (5%), and at worst by 0.53 eV. About a tenth of charged sites have a potential that is centred away from the guest, and can be further off. VASP's r²SCAN, at the same structures, differed from 21 energies of solution by a mean of 0.04 eV (1.5%). A search twice as hard found a site over 0.1 eV lower for 16 of 81 charges, and ended that much higher for 3. Real films have rarer and deeper sites, and other defects, than a few small cells do, and their density may differ.", "film_alone": {"atoms_in_a_cell": {"O": 63, "Sc": 42}, "density_g_per_cm3": 3.88, "r²SCAN_permittivity_at_Γ_as_a_median_of_three_cells": {"static": 20.17, "optical": 4.29}, "gap_at_Γ_eV": {"r²SCAN": 4.35, "r²SCAN+rVV10": 4.34, "PBEsol": 3.83, "HSE06": 5.58, "DD-PBE0": 6.14}}, "definitions": "An energy of solution is that of moving one atom from its own crystal (rhombohedral Bi, relaxed in each semilocal method on a dense mesh), or from the vacuum, to the lowest site found in a cell. Any electrons go to or from the middle of that method's gap. A real contact sets another Fermi level, and each eV higher adds the charge × 1 eV, so a negative energy needn't mean that the metal dissolves. A charge is the whole cell's, and needn't be the guest's oxidation state. Its images are corrected by Kumagai and Oba's scheme. Charges from −1 to +5 were tried. A learned potential relaxed over 100 starts in a cell, in its voids and its bonds, and at each charge r²SCAN relaxed the lowest few and some others. The guest replaces no atom, so a slow reaction with the film could end lower. A charge has values only if r²SCAN leaves no loose electron, hole or spin in the film in at least half of the cells, though the film's own bonds may take up or give a pair of electrons. A level under 0 or over the gap lies in a band. Two of the film's atoms count as bonded up to 0.33 Å over their covalent radii's sum, unless both are Si, Ge, B or P and they share two or more N, O or C neighbours. A bond is listed as broken or made only if their distance also changes by over 0.5 Å, and a metal's contacts with metals, Si or Ge aren't listed.", "stablest_charge_at_mid-gap": {"r²SCAN": "+3", "r²SCAN+rVV10": "+3", "PBEsol": "+3", "HSE06": "+3", "DD-PBE0": "+3"}, "its_mean_energy_of_solution_eV": {"from_its_crystal": {"r²SCAN": 1.36, "r²SCAN+rVV10": 1.03, "PBEsol": 0.97}, "from_the_free_atom": {"r²SCAN": -0.92, "r²SCAN+rVV10": -1.51, "PBEsol": -1.93, "HSE06": -0.92, "DD-PBE0": -0.95}}, "references'_moments_μB": {"the_free_atom": 3.0}, "mean_charge_levels_over_the_valence_edge_eV": {"r²SCAN": {"+5/+3": 0.18, "+3/+1": 2.72, "+1/−1": 3.09}, "r²SCAN+rVV10": {"+5/+3": 0.16, "+3/+1": 2.71, "+1/−1": 3.09}, "PBEsol": {"+5/+3": 0.03, "+3/+1": 2.43, "+1/−1": 2.77}, "HSE06": {"+5/+3": 0.92, "+3/+1": 3.47, "+1/−1": 3.77}, "DD-PBE0": {"+5/+3": 1.19, "+3/+1": 3.74, "+1/−1": 4.06}}, "methods_agree_on": {"the_stablest_charge": true, "the_sign_from_its_crystal": true, "the_sign_from_the_free_atom": true}, "by_charge": {"−1": {"mean_from_its_crystal_eV": {"r²SCAN": 4.29, "r²SCAN+rVV10": 3.96, "PBEsol": 3.7}, "mean_from_the_free_atom_eV": {"r²SCAN": 2.01, "r²SCAN+rVV10": 1.41, "PBEsol": 0.8, "HSE06": 2.39, "DD-PBE0": 2.36}, "r²SCAN_lowest_sites": {"cell 1": {"from_its_crystal_eV": 5.2, "charge_correction_in_that_eV": 0.06, "film's_bonds_changed": {"broken": {"Sc–O": 4}, "made": {"Sc–O": 3}}, "neighbours_Å": "O 2.33, O 2.41, Sc 2.73, Sc 2.82, Sc 3.15", "guest's_Bader_charge_e": -0.36, "cell's_moment_μB": 0, "highest_filled_level": {"over_the_film's_valence_edge_eV": 2.0, "share_on_the_guest": 0.42}, "atoms_within_3.6_Å_of_the_guest_xyz": "O 2.25 -0.43 -0.39; O -2.38 0.35 0.19; Sc -0.01 -2.31 1.46; Sc -1.68 1.59 -1.61; Sc 1.68 0.35 -2.41; Sc 2.67 0.08 1.57; O 1.96 1.97 1.43; O 1.30 -1.12 2.64; Sc 0.33 3.02 0.84; O -0.31 2.97 -1.02; Sc -2.30 0.88 2.10; Sc -2.84 -1.50 -0.69; O -0.26 0.47 -3.24; O 0.47 -3.32 -0.22; O -1.34 -0.46 3.19; O -1.96 -2.88 0.57; O 2.52 2.02 -1.52"}, "cell 2": {"from_its_crystal_eV": 3.39, "charge_correction_in_that_eV": 0.09, "film's_bonds_changed": {"broken": {"Sc–O": 40}, "made": {"Sc–O": 40}}, "neighbours_Å": "O 2.45, O 2.54, Sc 3.09, Sc 3.10, Sc 3.16", "guest's_Bader_charge_e": -0.32, "cell's_moment_μB": 0, "highest_filled_level": {"over_the_film's_valence_edge_eV": 2.45, "share_on_the_guest": 0.46}, "atoms_within_3.6_Å_of_the_guest_xyz": "O 2.45 0.08 0.05; O -2.46 -0.03 0.65; Sc -1.88 -1.81 1.53; Sc 0.53 -2.79 -1.20; Sc 2.30 1.82 1.01; Sc -0.78 1.06 2.81; O 1.15 2.88 -0.35; Sc -0.39 2.53 -1.84; O -1.09 -1.20 -2.77; O -2.14 1.52 -1.88; O 1.68 -1.30 -2.49; O -1.27 -3.04 -0.03; O -0.87 -0.94 3.07; Sc -2.80 2.01 0.03; O -1.73 2.47 1.82; O 0.94 2.36 2.50"}}}, "0": {"mean_from_its_crystal_eV": {"r²SCAN": 3.6, "r²SCAN+rVV10": 3.24, "PBEsol": 3.16}, "mean_from_the_free_atom_eV": {"r²SCAN": 1.32, "r²SCAN+rVV10": 0.7, "PBEsol": 0.26, "HSE06": 1.73, "DD-PBE0": 1.68}, "r²SCAN_lowest_sites": {"cell 1": {"from_its_crystal_eV": 4.42, "film's_bonds_changed": {"broken": {"Sc–O": 5}, "made": {"Sc–O": 6}}, "neighbours_Å": "O 2.37, O 2.54, O 2.58, Sc 2.92, Sc 3.15, Sc 3.25", "guest's_Bader_charge_e": 0.32, "cell's_moment_μB": 1.0, "guest's_Hirshfeld_moment_μB": 0.42, "highest_filled_level": {"over_the_film's_valence_edge_eV": 2.82, "share_on_the_guest": 0.36}, "lowest_empty_level": {"over_the_film's_valence_edge_eV": 3.73, "share_on_the_guest": 0.29}, "atoms_within_3.6_Å_of_the_guest_xyz": "O -2.25 -0.57 -0.47; O 1.66 1.60 1.08; O 2.21 0.62 -1.18; O 0.42 -1.46 -2.31; O 0.12 -1.52 2.48; Sc 1.30 2.49 -0.78; Sc -1.98 1.10 -1.92; O 0.39 -3.10 0.01; Sc -1.60 -2.43 1.20; O -0.68 2.73 -1.43; Sc 1.95 -2.34 -1.09; Sc -0.87 0.31 3.11; O -1.85 1.95 1.96; O 3.05 -1.56 0.45; Sc 3.38 0.49 0.60; O -2.49 -0.83 2.30; Sc -3.29 0.61 1.08"}, "cell 2": {"from_its_crystal_eV": 2.78, "film's_bonds_changed": {"broken": {"Sc–O": 38}, "made": {"Sc–O": 43}}, "neighbours_Å": "O 2.37, O 2.57, Sc 3.15, Sc 3.17", "guest's_Bader_charge_e": 0.21, "cell's_moment_μB": 1.0, "guest's_Hirshfeld_moment_μB": 0.55, "highest_filled_level": {"over_the_film's_valence_edge_eV": 2.29, "share_on_the_guest": 0.5}, "lowest_empty_level": {"over_the_film's_valence_edge_eV": 3.48, "share_on_the_guest": 0.44}, "atoms_within_3.6_Å_of_the_guest_xyz": "O -2.27 -0.04 0.69; O 2.55 0.12 0.22; O -1.03 -1.10 -2.53; Sc -1.63 -1.84 1.81; O -1.97 1.64 -1.74; O 1.76 -1.16 -2.32; Sc 0.83 -2.87 -1.01; Sc -0.28 2.69 -1.65; O 1.24 2.95 -0.15; Sc 2.40 1.85 1.17; O -0.61 -3.19 0.62; O -0.73 -0.68 3.19; Sc -2.69 2.05 0.16; O -1.64 2.43 1.94; O 0.59 1.56 -3.14"}}}, "+1": {"mean_from_its_crystal_eV": {"r²SCAN": 2.46, "r²SCAN+rVV10": 2.11, "PBEsol": 2.0}, "mean_from_the_free_atom_eV": {"r²SCAN": 0.18, "r²SCAN+rVV10": -0.44, "PBEsol": -0.9, "HSE06": 0.44, "DD-PBE0": 0.39}, "r²SCAN_lowest_sites": {"cell 1": {"from_its_crystal_eV": 3.04, "charge_correction_in_that_eV": 0.05, "film's_bonds_changed": {"broken": {"Sc–O": 5}, "made": {"Sc–O": 6}}, "neighbours_Å": "O 2.26, O 2.36, O 2.39, O 2.66, Sc 2.95", "guest's_Bader_charge_e": 0.8, "cell's_moment_μB": 0, "highest_filled_level": {"over_the_film's_valence_edge_eV": 2.19, "share_on_the_guest": 0.39}, "atoms_within_3.6_Å_of_the_guest_xyz": "O 0.37 -1.26 -1.84; O 2.07 0.76 -0.85; O -2.35 -0.41 -0.08; O 1.47 1.72 1.40; Sc -2.12 1.28 -1.59; Sc 1.22 2.66 -0.43; O 0.35 -2.97 0.34; O -0.05 -1.28 2.73; Sc 1.96 -2.33 -0.79; O -0.79 2.87 -1.02; Sc -1.74 -2.25 1.55; O 2.94 -1.42 0.76; Sc 2.03 -0.10 -2.67; Sc 3.26 0.64 0.95; O -1.88 2.03 2.25"}, "cell 2": {"from_its_crystal_eV": 1.87, "charge_correction_in_that_eV": 0.05, "film's_bonds_changed": {"broken": {"Sc–O": 35}, "made": {"Sc–O": 42}}, "neighbours_Å": "O 2.23, O 2.40, O 2.64, Sc 3.01, Sc 3.12", "guest's_Bader_charge_e": 0.78, "cell's_moment_μB": 0, "highest_filled_level": {"over_the_film's_valence_edge_eV": 1.9, "share_on_the_guest": 0.42}, "atoms_within_3.6_Å_of_the_guest_xyz": "O -0.84 -0.65 -1.97; O -2.09 0.12 1.18; O 1.86 -0.89 -1.65; O 2.61 0.27 0.85; O -1.95 1.89 -1.18; Sc 1.04 -2.81 -0.32; Sc -0.23 2.92 -1.07; O 0.63 1.77 -2.57; Sc -1.54 -1.63 2.38; O -0.42 -3.02 1.34; O 1.27 3.06 0.47; Sc 0.81 -0.06 -3.34; Sc -2.66 0.38 -2.18; Sc -2.62 2.25 0.75"}}}, "+2": {"mean_from_its_crystal_eV": {"r²SCAN": 2.08, "r²SCAN+rVV10": 1.74, "PBEsol": 1.71}, "mean_from_the_free_atom_eV": {"r²SCAN": -0.2, "r²SCAN+rVV10": -0.81, "PBEsol": -1.19, "HSE06": -0.01, "DD-PBE0": -0.05}, "r²SCAN_lowest_sites": {"cell 1": {"from_its_crystal_eV": 2.65, "charge_correction_in_that_eV": 0.26, "film's_bonds_changed": {"broken": {"Sc–O": 6}, "made": {"Sc–O": 5}}, "neighbours_Å": "O 2.23, O 2.29, O 2.41, O 2.62", "guest's_Bader_charge_e": 1.3, "cell's_moment_μB": 1.0, "guest's_Hirshfeld_moment_μB": 0.46, "highest_filled_level": {"over_the_film's_valence_edge_eV": 1.89, "share_on_the_guest": 0.39}, "atoms_within_3.6_Å_of_the_guest_xyz": "O 0.32 -1.16 -1.88; O 1.90 0.88 -0.93; O -2.38 -0.35 -0.17; O 1.40 1.76 1.34; O -0.15 -1.21 2.53; O 0.28 -2.88 0.24; Sc 1.19 2.78 -0.46; O -0.83 2.77 -1.07; Sc -2.26 1.30 -1.69; Sc 1.91 -2.33 -0.92; O 2.80 -1.33 0.64; Sc -1.86 -2.22 1.50; Sc 1.95 -0.04 -2.74; Sc 3.21 0.70 0.90; Sc 1.72 -2.27 2.13; O -1.96 2.07 2.17; Sc -1.06 0.54 3.40"}, "cell 2": {"from_its_crystal_eV": 1.51, "charge_correction_in_that_eV": 0.2, "film's_bonds_changed": {"broken": {"Sc–O": 36}, "made": {"Sc–O": 42}}, "neighbours_Å": "O 2.19, O 2.21, O 2.40, Sc 3.10", "guest's_Bader_charge_e": 1.34, "cell's_moment_μB": 1.0, "guest's_Hirshfeld_moment_μB": 0.46, "highest_filled_level": {"over_the_film's_valence_edge_eV": 2.14, "share_on_the_guest": 0.39}, "lowest_empty_level": {"over_the_film's_valence_edge_eV": 3.26, "share_on_the_guest": 0.36}, "atoms_within_3.6_Å_of_the_guest_xyz": "O -1.80 -0.14 1.23; O -0.71 -0.67 -1.99; O -1.46 1.67 -0.93; O 2.02 -0.96 -1.71; O 2.78 0.28 0.82; Sc 1.24 -2.81 -0.42; O -0.23 -2.90 1.24; O 0.80 1.76 -2.57; Sc -0.01 3.03 -1.15; Sc -2.55 0.42 -2.12; O 1.41 3.07 0.39; Sc -1.42 -1.76 2.55; Sc 1.01 -0.06 -3.37"}}}, "+3": {"mean_from_its_crystal_eV": {"r²SCAN": 1.36, "r²SCAN+rVV10": 1.03, "PBEsol": 0.97}, "mean_from_the_free_atom_eV": {"r²SCAN": -0.92, "r²SCAN+rVV10": -1.51, "PBEsol": -1.93, "HSE06": -0.92, "DD-PBE0": -0.95}, "r²SCAN_lowest_sites": {"cell 1": {"from_its_crystal_eV": 1.85, "charge_correction_in_that_eV": 0.51, "film's_bonds_changed": {"broken": {"Sc–O": 6}, "made": {"Sc–O": 7}}, "neighbours_Å": "O 2.26, O 2.29, O 2.32, O 2.37, O 2.42, O 2.66", "guest's_Bader_charge_e": 1.87, "cell's_moment_μB": 0, "highest_filled_level": {"over_the_film's_valence_edge_eV": -0.38, "share_on_the_guest": 0.12}, "atoms_within_3.6_Å_of_the_guest_xyz": "O 1.93 -1.16 0.23; O 1.68 1.05 -1.16; O 0.05 -0.92 -2.13; O 1.13 1.74 1.14; O -0.35 -1.16 2.09; O -2.60 -0.38 -0.42; O -1.05 2.48 -1.25; O -0.22 -3.04 -0.09; Sc 0.93 2.86 -0.67; Sc 3.02 0.69 0.65; Sc 1.22 -2.52 -1.48; Sc -2.04 -2.28 1.25; Sc -2.51 1.13 -1.89; Sc 1.51 -2.30 1.89; Sc 1.76 0.00 -2.87; Sc -1.29 0.48 3.15; O -2.16 2.01 1.93"}, "cell 2": {"from_its_crystal_eV": 0.87, "charge_correction_in_that_eV": 0.5, "film's_bonds_changed": {"broken": {"Sc–O": 37}, "made": {"Sc–O": 41}}, "neighbours_Å": "O 2.10, O 2.11, O 2.14, Sc 3.24", "guest's_Bader_charge_e": 1.85, "cell's_moment_μB": 0, "lowest_empty_level": {"over_the_film's_valence_edge_eV": 3.5, "share_on_the_guest": 0.28}, "atoms_within_3.6_Å_of_the_guest_xyz": "O -0.70 -0.92 -1.76; O -1.71 -0.13 1.23; O -1.15 1.57 -0.87; O -0.14 -2.73 0.98; O 2.14 -1.02 -1.78; O 2.92 0.27 0.76; Sc 1.41 -2.86 -0.55; Sc -2.41 0.36 -2.15; O 0.98 1.71 -2.62; Sc 0.17 3.06 -1.26; Sc -1.28 -1.78 2.52; O 1.54 3.00 0.30"}}}, "+4": {"mean_from_its_crystal_eV": {"r²SCAN": 3.53, "r²SCAN+rVV10": 3.2, "PBEsol": 3.05}, "mean_from_the_free_atom_eV": {"r²SCAN": 1.25, "r²SCAN+rVV10": 0.65, "PBEsol": 0.15, "HSE06": 1.26, "DD-PBE0": 1.24}, "r²SCAN_lowest_sites": {"cell 1": {"from_its_crystal_eV": 4.05, "charge_correction_in_that_eV": 0.95, "film's_bonds_changed": {"broken": {"Sc–O": 6}, "made": {"Sc–O": 7}}, "neighbours_Å": "O 2.18, O 2.24, O 2.24, O 2.27, O 2.31, O 2.53", "guest's_Bader_charge_e": 2.09, "cell's_moment_μB": 1.0, "guest's_Hirshfeld_moment_μB": 0.16, "highest_filled_level": {"over_the_film's_valence_edge_eV": -0.46, "share_on_the_guest": 0.17}, "lowest_empty_level": {"over_the_film's_valence_edge_eV": 0.13, "share_on_the_guest": 0.18}, "atoms_within_3.6_Å_of_the_guest_xyz": "O -0.36 -1.00 1.90; O 0.04 -0.94 -2.03; O 1.64 1.03 -1.13; O 1.93 -1.17 0.26; O 1.05 1.69 1.17; O -2.48 -0.36 -0.34; O -1.06 2.46 -1.19; Sc 0.90 2.87 -0.63; O -0.21 -3.07 -0.03; Sc 1.26 -2.55 -1.39; Sc 3.03 0.66 0.70; Sc -2.06 -2.26 1.28; Sc -2.52 1.14 -1.85; Sc 1.76 -0.03 -2.85; Sc 1.49 -2.31 1.93; Sc -1.29 0.52 3.20; O -2.18 2.02 2.00"}, "cell 2": {"from_its_crystal_eV": 3.0, "charge_correction_in_that_eV": 0.76, "film's_bonds_changed": {"broken": {"Sc–O": 36}, "made": {"Sc–O": 39}}, "neighbours_Å": "O 2.10, O 2.11, O 2.14, Sc 3.20", "guest's_Bader_charge_e": 1.85, "cell's_moment_μB": 1.0, "atoms_within_3.6_Å_of_the_guest_xyz": "O -0.73 -0.98 -1.70; O -1.71 -0.11 1.23; O -1.14 1.57 -0.89; O -0.11 -2.72 1.00; O 2.12 -0.98 -1.82; O 2.91 0.31 0.73; Sc 1.41 -2.81 -0.60; Sc -2.40 0.37 -2.17; Sc 0.19 3.05 -1.27; Sc -1.30 -1.75 2.49; O 1.00 1.76 -2.67; O 1.54 3.05 0.28"}}}, "+5": {"mean_from_its_crystal_eV": {"r²SCAN": 5.36, "r²SCAN+rVV10": 5.05, "PBEsol": 4.75}, "mean_from_the_free_atom_eV": {"r²SCAN": 3.08, "r²SCAN+rVV10": 2.5, "PBEsol": 1.85, "HSE06": 2.82, "DD-PBE0": 2.82}, "r²SCAN_lowest_sites": {"cell 1": {"from_its_crystal_eV": 5.75, "charge_correction_in_that_eV": 1.56, "film's_bonds_changed": {"broken": {"Sc–O": 17}, "made": {"Sc–O": 15}}, "neighbours_Å": "O 2.05, O 2.06, O 2.08, O 2.10, O 2.10, O 2.29", "guest's_Bader_charge_e": 2.61, "cell's_moment_μB": 0, "lowest_empty_level": {"over_the_film's_valence_edge_eV": 1.3, "share_on_the_guest": 0.23}, "atoms_within_3.6_Å_of_the_guest_xyz": "O 1.31 0.32 -1.54; O -1.39 -0.66 1.37; O 1.33 0.55 1.49; O -0.90 -1.21 -1.46; O -1.44 1.50 -0.34; O 1.14 -1.97 0.21; Sc -0.59 -2.69 1.50; Sc -0.01 -0.51 -3.22; Sc -1.02 2.84 1.29; Sc 2.83 -1.20 -1.44; Sc -3.33 0.59 0.70; Sc 0.07 -3.08 -1.64; Sc 2.20 -1.26 2.48"}, "cell 2": {"from_its_crystal_eV": 4.96, "charge_correction_in_that_eV": 1.26, "film's_bonds_changed": {"broken": {"Sc–O": 36}, "made": {"Sc–O": 42, "O–O": 1}}, "neighbours_Å": "O 2.10, O 2.11, O 2.13, Sc 3.17", "guest's_Bader_charge_e": 1.86, "cell's_moment_μB": 0, "atoms_within_3.6_Å_of_the_guest_xyz": "O -0.77 -1.04 -1.66; O -1.71 -0.08 1.24; O -1.11 1.57 -0.92; O -0.09 -2.71 1.01; O 2.09 -0.94 -1.87; O 2.89 0.33 0.69; Sc 1.41 -2.76 -0.65; Sc -2.39 0.38 -2.18; Sc -1.31 -1.72 2.46; Sc 0.19 3.06 -1.30; O 1.01 1.84 -2.75; O 1.56 3.09 0.23"}}}}, "notes_on_the_results": {"doubts": ["At charge +4 in cell 2, in r²SCAN, r²SCAN+rVV10, PBEsol, HSE06 and DD-PBE0, a hole lies in the film, or in a new bond between its anions.", "At charge +5 in cell 2, in r²SCAN, r²SCAN+rVV10, PBEsol, HSE06 and DD-PBE0, a hole lies in the film, or in a new bond between its anions."]}, "run_times": ["the guest's starting places, by geometry alone, 2 runs: 5 to 6 s each on 4 vCPUs (AMD EPYC 9755).", "relaxations with a learned potential, and not DFT, 28 runs (106 atoms): 3 to 23 s each on one shared H100.", "relaxations at each charge, in r²SCAN at the searches' cutoff, in our DFT code, 2 runs (106 atoms): 177 to 180 s each on one H100.", "single points in r²SCAN, then r²SCAN+rVV10, then PBEsol, with the search for lower states, in our DFT code, 16 runs (105 to 106 atoms): 90 to 874 s each on 8 vCPUs (AMD EPYC, AMD EPYC 9755).", "single points in HSE06, then DD-PBE0, with the search for lower states, in our DFT code, 2 runs (105 atoms): 17 to 23 s each on one H200.", "relaxations of the film with the guest taken out, in r²SCAN at the searches' cutoff, in our DFT code, 2 runs (105 atoms): 878 to 895 s each on 4 vCPUs (AMD EPYC 9755).", "single points in r²SCAN, with the search for lower states, in our DFT code, 3 runs (105 atoms): 72 to 480 s each on 8 vCPUs (AMD EPYC 9755).", "single points in HSE06, then DD-PBE0, with the search for lower states, in our DFT code, 14 runs (106 atoms): 15 to 49 s each on one H100.", "relaxations at each charge, in r²SCAN at the searches' cutoff, in our DFT code (106 atoms): 2,673 s on 4 vCPUs (AMD EPYC 9755).", "the free atom in r²SCAN, in our DFT code (1 atoms): 50 s on 8 vCPUs (AMD EPYC).", "the free atom in r²SCAN+rVV10, in our DFT code (1 atoms): 84 s on 8 vCPUs (AMD EPYC).", "the free atom in PBEsol, in our DFT code (1 atoms): 26 s on 8 vCPUs (AMD EPYC).", "the free atom in HSE06, in our DFT code (1 atoms): 40 s on 8 vCPUs (AMD EPYC).", "the free atom in DD-PBE0, in our DFT code (1 atoms): 44 s on 8 vCPUs (AMD EPYC 9755).", "the guest's own crystal, relaxed in r²SCAN, in our DFT code (2 atoms): 26 s on 8 vCPUs (AMD EPYC).", "the guest's own crystal, relaxed in r²SCAN+rVV10, in our DFT code (2 atoms): 35 s on 8 vCPUs (AMD EPYC).", "the guest's own crystal, relaxed in PBEsol, in our DFT code (2 atoms): 16 s on 8 vCPUs (AMD EPYC)."]}